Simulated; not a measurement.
{"formula": "La2RuAl", "space_group": "Cm", "property": "relaxed structure and formation energy", "method": {"name": "r²SCAN", "program": "dft", "known_error": "On layered and molecular crystals in our tests, it missed measured formation enthalpies by 0.09 eV per atom on average, and without dispersion forces made volumes 4% too large. Its competing phases and elements may have used any of our builds. Put on one zero, their energies agreed within 0.13 meV per atom in nine of ten, but about one magnetic run in fifty ended in another state."}, "notes": ["A learned potential took the relaxation's first steps, and DFT finished it. No distortion of lower symmetry was looked for, except any that an order of spins or orbitals brings, so the crystal may be unstable against one.", "The hull is built from a list of measured and predicted phases of these elements, in the same method. Most of those were relaxed by a learned potential and then loosely by DFT, which in a few left the potential's cell as it was.", "In our tests the cohesive energies of 22 transition metals missed by 0.4 eV per atom on average, and a compound carries its elements' errors in proportion.", "The states at the Fermi level are averaged over about 0.1 eV.", "A label such as La1 counts that element's sites, in the structure's order.", "The formation energy is relative to double hcp La, hcp Ru and fcc Al."], "caution": "Some of these results are doubtful; see the notes after them.", "values": {"formation_energy_eV_per_atom": -0.374, "energy_above_hull_meV_per_atom": 100, "cohesive_energy_eV_per_atom": 4.81, "band_gap_eV": 0.0, "states_at_fermi_level_per_eV_per_atom": 0.8, "unenhanced_sommerfeld_coefficient_mJ_per_K2_per_mol_of_atoms": 1.89, "density_g_per_cm3": 5.7, "volume_Å3_per_atom": 29.57, "magnetic_order": "ferromagnetic", "kind_of_order_is_decided_in_this_method": false, "net_moment_μB_per_formula_unit": 0.52, "dimensions_of_bonding": 2, "is_polar": true, "nearest_neighbours_Å": {"Ru–Al": 2.55, "La–Ru": 2.85}, "neighbours": {"La1": "2 Ru at 2.85 Å (86° apart), 3 Al (1 at 3.18 and 2 at 3.23 Å) and 3 La (1 at 3.86 and 2 at 3.88 Å)", "La2": "2 Ru at 2.88 Å (85° apart), 3 Al (1 at 3.18 and 2 at 3.22 Å) and 3 La (1 at 3.86 and 2 at 3.88 Å)", "Ru": "3 Al (1 at 2.55 and 2 at 2.57 Å) and 4 La (2 at 2.85 and 2 at 2.88 Å)", "Al": "3 Ru (1 at 2.55 and 2 at 2.57 Å) and 6 La (2 at 3.18, 2 at 3.22 and 2 at 3.23 Å)"}, "shortest_distances_of_other_pairs_Å": {"Ru–Ru": 3.88, "Al–Al": 3.88}, "lowest_mixture_of_other_formulas": [{"formula": "La5Ru3Al2", "space_group": "I2_13", "share_of_atoms": 0.833, "formation_energy_eV_per_atom": -0.475, "structure_is_from": "the Materials Project"}, {"formula": "LaAl", "space_group": "Cmcm", "share_of_atoms": 0.167, "formation_energy_eV_per_atom": -0.466, "structure_is_from": "the Materials Project"}], "energy_above_that_mixture_meV_per_atom": 100}, "structure": {"cell": {"a": 8.466, "b": 3.881, "c": 7.583, "beta": 108.33}, "sites": [["La", "2a", 0, 0, 0], ["La", "2a", 0.1518, 0, 0.5366], ["Ru", "2a", 0.4748, 0, 0.2646], ["Al", "2a", 0.7777, 0, 0.2694]], "relaxed_in": "r²SCAN", "before_relaxation": {"source": "a calculated one from the Alexandria database", "space_group": "Cm", "cell": {"a": 8.446, "b": 3.93, "c": 7.388, "beta": 109.27}, "sites": [["La", "2a", 0, 0, 0], ["La", "2a", 0.1593, 0, 0.5478], ["Ru", "2a", 0.4734, 0, 0.2706], ["Al", "2a", 0.7784, 0, 0.2753]]}}, "notes_on_the_results": {"notes": ["The strongest bonds, judged by their lengths, form layers, and the shortest contact between those is La–La at 4.10 Å.", "Another structure of this formula, one built by analogy with a form of Ce₂RuAl, in space group P6_3cm, lies 69 meV per atom below the crystal. That structure has a formation energy of −0.443 eV per atom and 24.5 Å³ per atom, and is listed with 24 atoms in its primitive cell. On its own mesh of k-points, that structure's gap is zero in r²SCAN.", "The magnetic order is undecided, since the lowest states are too close to rank with confidence. DFT often gives a metal weak moments that the real one lacks, so this one's may not be real."]}, "run_times": {"relaxation_and_ground_state": ["The learned potential PET-MAD, first guess at the structure, which DFT may not use (4 atoms): 10 s on 4 vCPUs (AMD EPYC).", "r²SCAN single point, 8 runs: from 13 s (4 atoms, 288 k-points, light settings) to 90 s (4 atoms, 288 k-points, spin-polarised, light settings) on 4 vCPUs (Intel Xeon), summing to 7.0 min.", "r²SCAN relaxation, 4 runs (4 atoms): from 21 s (375 k-points, 7 steps) to 4.2 min (1,944 k-points, spin-polarised, 5 steps) on 16 vCPUs (Intel Xeon), summing to 6.6 min.", "r²SCAN single point with band energies (4 atoms, 1,944 k-points, bands at 514 k-points, spin-polarised): 1.8 min on 16 vCPUs (Intel Xeon).", "Together these used 2.7 vCPU-hours."]}}